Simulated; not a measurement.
{"formula": "Y6CN2S2", "space_group": "C2/m", "property": "relaxed structure and formation energy", "method": {"name": "r²SCAN", "program": "dft", "known_error": "On compounds other than oxides and halides in our tests, it missed measured formation enthalpies by 0.06 eV per atom and volumes by 1.6% on average. Its competing phases and elements may have used any of our builds. Put on one zero, their energies agreed within 0.13 meV per atom in nine of ten, but about one magnetic run in fifty ended in another state."}, "notes": ["A learned potential took the relaxation's first steps, and DFT finished it. No distortion of lower symmetry was looked for, except any that an order of spins or orbitals brings, so the crystal may be unstable against one.", "The hull is built from a list of measured and predicted phases of these elements, in the same method. Most of those were relaxed by a learned potential and then loosely by DFT, which in a few left the potential's cell as it was.", "In our tests the cohesive energies of 22 transition metals missed by 0.4 eV per atom on average, and a compound carries its elements' errors in proportion.", "The states at the Fermi level are averaged over about 0.1 eV.", "A label such as Y1 counts that element's sites, in the structure's order.", "The formation energy is relative to hcp Y (ferromagnetic in r²SCAN, unlike the real metal; the moments lower that metal by about 40 meV per Y atom), graphite, N₂ molecules and orthorhombic S₈.", "Our list of phases has no other structure of this formula, so none was compared."], "values": {"formation_energy_eV_per_atom": -1.622, "energy_above_hull_meV_per_atom": 88, "cohesive_energy_eV_per_atom": 5.97, "band_gap_eV": 0.0, "states_at_fermi_level_per_eV_per_atom": 0.3, "unenhanced_sommerfeld_coefficient_mJ_per_K2_per_mol_of_atoms": 0.7, "density_g_per_cm3": 5.05, "volume_Å3_per_atom": 19.07, "magnetic_order": "none", "dimensions_of_bonding": 3, "is_polar": false, "nearest_neighbours_Å": {"Y–C": 2.4, "Y–N": 2.43, "Y–S": 2.66}, "neighbours": {"Y1": "1 C at 2.40 Å, 2 N at 2.47 Å, 2 S at 2.72 Å and 9 Y at 3.31 to 3.73 Å", "Y2": "2 N at 2.43 and 2.60 Å, 1 C at 2.60 Å, 2 S at 2.66 and 2.77 Å and 10 Y at 3.35 to 3.74 Å", "C": "6 Y (2 at 2.40 and 4 at 2.60 Å)", "N": "6 Y (2 at 2.43, 2 at 2.47 and 2 at 2.60 Å)", "S": "6 Y (2 at 2.66, 2 at 2.72 and 2 at 2.77 Å)"}, "lowest_mixture_of_other_formulas": [{"formula": "Y3CS2", "space_group": "C2/m", "share_of_atoms": 0.545, "formation_energy_eV_per_atom": -1.829, "structure_is_by_analogy": true}, {"formula": "YN", "space_group": "Fm-3m", "share_of_atoms": 0.364, "formation_energy_eV_per_atom": -1.959, "structure_is_from": "the Materials Project"}, {"formula": "Y", "share_of_atoms": 0.091}], "energy_above_that_mixture_meV_per_atom": 88}, "structure": {"cell": {"a": 6.435, "b": 10.972, "c": 6.296, "beta": 109.3}, "sites": [["Y", "4i", 0.2051, 0, 0.7426], ["Y", "8j", 0.2369, 0.1649, 0.2697], ["C", "2a", 0, 0, 0], ["N", "4h", 0, 0.1671, 0.5], ["S", "4g", 0, 0.337, 0]], "relaxed_in": "r²SCAN", "before_relaxation": {"source": "a calculated one from the Alexandria database", "space_group": "C2/m", "cell": {"a": 6.456, "b": 10.994, "c": 6.319, "beta": 109.38}, "sites": [["Y", "4i", 0.2057, 0, 0.7428], ["Y", "8j", 0.2373, 0.1648, 0.2694], ["C", "2a", 0, 0, 0], ["N", "4h", 0, 0.1671, 0.5], ["S", "4g", 0, 0.337, 0]]}}, "notes_on_the_results": {"notes": ["Through its 1 C, 2 N and 2 S, each Y shares edges with 8 Y, and corners with 9 Y (Y–N/S/C–Y 88 to 180°).", "No lower state came from starting with parallel spins."]}, "run_times": {"relaxation_and_ground_state": ["The learned potential PET-MAD, first guess at the structure, which DFT may not use (11 atoms): 16 s on 4 vCPUs (AMD EPYC).", "r²SCAN single point, 2 runs (11 atoms): 14 s (180 k-points, light settings) and 16 s (40 k-points, spin-polarised) on 4 vCPUs (AMD EPYC).", "r²SCAN single point, 3 runs (11 atoms): from 9 s (180 k-points, spin-polarised, light settings) to 11 s (8×8×8 k-mesh) on 16 vCPUs (AMD EPYC), summing to 30 s.", "r²SCAN relaxation (11 atoms, 192 k-points, 5 steps): 10 s on 16 vCPUs (AMD EPYC).", "r²SCAN single point with band energies (11 atoms, 252 k-points, bands at 306 k-points): 13 s on 16 vCPUs (AMD EPYC).", "Together these used 17 vCPU-minutes."]}}